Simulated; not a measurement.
{"formula": "Sc3AgZn8", "space_group": "R3m", "property": "optical response and colour of a metal", "method": {"name": "r²SCAN", "program": "dft", "known_error": "In our tests on 21 metals, its reflectance near 633 nm missed the measured one by 4 percentage points in the median, but by 19 to 28 in copper, TiN and AuAl₂, and in an earlier test by 38 in VN."}, "notes": ["The spectrum is that of independent particles, without local fields or spin–orbit coupling. The free electrons' damping isn't calculated, but taken as 0.1 eV. The transitions between bands are smeared by 0.1 eV, and their lifetimes, which would smooth peaks and dips, are left out.", "A reflectance is a flat surface's at normal incidence, and the colour is that of its mirror reflection in daylight. They and ε are means over polarisations. The film is free-standing and has that mean ε, and the sunlight is AM1.5G. The sphere is far smaller than the wavelength, and a value for a range is a mean over photon energy.", "The lowest plasmon is taken as the first energy at which ε₁ rises through zero with an ε₂ under 2, or under 5 if that zero is sharp. The strongest peak of energy loss can lie far higher. Over 8 eV ε₁ often grazes zero, so the plasmon can be many eV wide, and another zero could have counted. Its energy hasn't been tested against measurement."], "structure": {"cell": {"a": 5.139, "c": 25.374}, "sites": [["Sc", "3a", 0, 0, 0], ["Sc", "3a", 0, 0, 0.1252], ["Sc", "3a", 0, 0, 0.5049], ["Ag", "3a", 0, 0, 0.6267], ["Zn", "3a", 0, 0, 0.3136], ["Zn", "3a", 0, 0, 0.8148], ["Zn", "9b", 0.1658, 0.8342, 0.3976], ["Zn", "9b", 0.1664, 0.8336, 0.8972]], "relaxed_in": "r²SCAN", "starting_structure": "a calculated one from the Alexandria database"}, "values": {"unscreened_plasma_energy_of_free_electrons_eV": 3.23, "least_unscreened_plasma_energy_over_polarisations_eV": 2.76, "polarisation_of_plasmon_and_onset": "across c", "lowest_plasmon_eV": 12.59, "interband_onset_eV": null, "reflectance_percent": {"450 nm": 52, "550 nm": 57, "633 nm": 65, "650 nm": 66}, "permittivity_at_633_nm": {"ε1": -10, "ε2": 17}, "interband_ε2": {"0.5 eV": 105, "0.75 eV": 63, "1 eV": 51, "1.25 eV": 34, "1.5 eV": 27, "2 eV": 16, "3 eV": 10, "5 eV": 12}, "plasmonic_quality_−ε1/ε2_at_633_nm": 0.6, "colour_CIELAB": {"L*": 81, "a*": 4, "b*": 6, "C*": 7}, "sunlight_absorbed_by_an_opaque_piece_percent": 36, "daylight_through_a_10_nm_film_percent": 29, "width_of_hyperbolic_range_eV": 0.0, "absorption_of_a_small_sphere_in_water_um2_per_um3": {"400 to 700 nm": 20, "700 to 1350 nm": 4.3}, "mean_interband_ε2_from_800_to_2500_nm": 51}, "ground_state": {"method": "r²SCAN", "program": "dft", "energy_above_hull_meV_per_atom": 25, "magnetic_order": "none"}, "notes_on_the_results": {"notes": ["The free electrons' plasma energy is 3.23 eV (3.4 across c and 2.8 along c). The plasmon is given for light polarised across c, where the crystal conducts best. That polarisation's ε₁ first rises through zero at 3.61 eV, but with an ε₂ of 9.2 that is too damped to count as a plasmon. The lowest zero that is sharp, or has little loss, is the plasmon at 12.59 eV.", "Up to 8 eV, the mean ε₂ of the transitions between bands has a local peak of 14 at 4.8 eV. For light polarised across c, the ε₂ of the transitions between bands is already over 1 at 0.3 eV, the lowest energy that is looked at, so no onset is given. A clear window, in which it stays under 1 just above the plasmon, is looked for only where the plasmon lies under 5 eV.", "Between 0.5 and 5 eV, a small sphere of it in water absorbs with its most prominent peak at 3.32 eV, where its cross-section for each volume is 39 μm² per μm³ and ε is −1.5 + 8.6i for the polarisation that absorbs most. The sphere's plasmon needs ε₁ near −3.5 and a small ε₂.", "From 3.36 eV to 3.61 eV, ε₁ is negative for one polarisation and positive for another, and that is the widest of several such stretches. But to count as hyperbolic it has to be larger in size than ε₂ in both, and no such range is 0.05 eV wide. Within that stretch it comes nearest at 3.41 eV, where ε is −0.64 + 8.7i across c and 0.57 + 8.1i along c."]}, "run_times": {"this_property": ["r²SCAN single point with independent-particle optics (12 atoms, 338 k-points, 169-point k-mesh for the optics, 150 bands, k·p interpolation between the k-points): 3.2 min on 4 vCPUs (Intel Xeon)."]}}